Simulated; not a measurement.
{"formula": "CaGe7N10", "space_group": "Pc", "property": "band gap", "method": {"name": "HSE06, without phonons or spin–orbit coupling, but for the values that name the coupling", "program": "dft", "known_error": "In our tests on 150 semiconductors to which it gave 1 to 4 eV, HSE06 missed the measured gap by 0.3 eV on average, and was up to about 1 eV too narrow in ionic ones."}, "notes": ["Coordinates of k are in the reciprocal axes of the conventional cell."], "values": {"band_gap_eV": 3.66, "gap_type": "indirect", "valence_top_at": "zone-boundary point k = (0.5, 0, 0)", "conduction_bottom_at": "Γ", "least_direct_gap_eV": 3.75, "least_direct_gap_at": "Γ", "band_gap_with_spin_orbit_eV": 3.66}, "structure": {"cell": {"a": 7.145, "b": 7.166, "c": 10.172, "beta": 105.13}, "sites": [["Ca", "2a", -0.0035, 0.0147, -0.0012], ["Ge", "2a", 0.0508, 0.3745, 0.8215], ["Ge", "2a", 0.237, 0.3652, 0.141], ["Ge", "2a", 0.3568, 0.0271, 0.8076], ["Ge", "2a", 0.4147, 0.3696, 0.4454], ["Ge", "2a", 0.5533, 0.025, 0.1145], ["Ge", "2a", 0.6032, 0.3764, 0.7502], ["Ge", "2a", 0.7888, 0.3939, 0.0593], ["N", "2a", 0.0149, 0.3718, 0.0003], ["N", "2a", 0.1327, 0.1394, 0.8063], ["N", "2a", 0.1941, 0.4148, 0.3088], ["N", "2a", 0.3264, 0.1256, 0.1525], ["N", "2a", 0.4023, 0.4591, 0.6108], ["N", "2a", 0.4455, 0.1182, 0.4608], ["N", "2a", 0.583, 0.1252, 0.7697], ["N", "2a", 0.6141, 0.4965, 0.9094], ["N", "2a", 0.7607, 0.153, 0.1016], ["N", "2a", 0.8214, 0.4195, 0.6914]], "relaxed_in": "r²SCAN", "starting_structure": "a calculated one from the Alexandria database"}, "ground_state": {"method": "r²SCAN", "program": "dft", "energy_above_hull_meV_per_atom": 75, "band_gap_eV": 2.75, "magnetic_order": "none"}, "notes_on_the_results": {"notes": ["Spin–orbit coupling doesn't change the gap in r²SCAN on this structure, and so is taken not to change HSE06's."]}, "run_times": {"this_property": ["HSE06 single point with band energies (36 atoms, 24 k-points, bands at 5 k-points): 52 s on 32 vCPUs (Intel Xeon).", "r²SCAN+SOC single point with band energies (36 atoms, 24 k-points, with a search for the band edges over many further k-points): 4.0 min on 16 vCPUs (AMD EPYC).", "Together these used 91 vCPU-minutes.", "Of these, the runs added for a study of the band edges with spin–orbit coupling (methods run: r²SCAN+SOC) used 63 vCPU-minutes.", "A calculation may also rest on runs that weren't added for it."]}}